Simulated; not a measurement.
{"step": "Co(acac)2* → Co(acac)* + acac*", "abbreviations": {"acac": "acetylacetonate, C5H7O2"}, "face": "CoSi₂(110)", "about": "Part of a network of reactions for the thermal atomic layer deposition of CoSi2 on itself. The slab was cut from the crystal at rev-vdW-DF2's lattice (a = 5.349 Å), and is 7.6 Å thick, with its lowest 60% of atoms held and Co and Si outermost. In rev-vdW-DF2 its surface energy is 16% above that of the lowest face that was tried, (111), at chemical potentials midway between those of the film's equilibria with its two neighbouring solids. In rev-vdW-DF2's tests of this slab with Cl, CO and an adatom, a finer k-mesh than the energies' moved an energy of adsorption by up to 0.03 eV (1.8%), a wider cell (where the site was the same) by 0.02 eV (1.3%), and more held layers by 0.03 eV (1.8%), where the percentages are of those energies' mean size.", "method": "Plane-wave PAW DFT in our DFT code. rev-vdW-DF2 made the structures and vibrations, from starts that learned potentials proposed, and r²SCAN+rVV10, optB88-vdW and RPBE are single points on those structures. optB88-vdW is close kin to rev-vdW-DF2, so their agreement shows little, and RPBE has no dispersion, so it binds large fragments too weakly. A star marks what is adsorbed. Each fragment is alone in its cell on a clean face, where a film that grows is crowded and rough. Energies are electronic, with no zero-point energy unless they say so. The slab is Co40Si80, with its lowest 72 atoms held, in a cell of 1.62 nm² by 27.5 Å, with a dipole correction. Its k-mesh is 2×2 shifted for structures and 2×2 shifted for energies, which are extrapolated from a Gaussian smearing of 0.2 eV. Each energy had a search for lower electronic states. rev-vdW-DF2's also tested for a magnet, and the other methods have spin only where it found one. Wavenumbers are with the slab held still, so by the reduced mass the stretch of a bond to one of its atoms is too low, by up to about half where that atom is much the lighter. Reactants and products are each at their lowest found, and apart, from runs that aren't among those timed here. For a metal complex that any cycle doses, a whole silane, H2, O2, O3 and N2O, that is only among the forms in which it lands from the gas. Free molecules and solids were relaxed in rev-vdW-DF2 too, in cells and meshes of their own, and each method has one cutoff for them and the slab. Atoms count as bonded within 1.22 times the sum of their covalent radii plus 0.1 Å, and hollows of different stacking aren't told apart.", "search": "The learned potential PET-MAD began 32 scans, and refined the lowest, which it also tried at 24 other places. Another learned potential climbed from 32 copies of the lowest tops. DFT tried 3 of the lowest paths, and a lower one may exist. Moves between sites and conformers are taken to be faster than the step. One calculator jumped between all these structures, which is the likely cause of any warning on its trajectory's energy.", "known_errors": ["Against 15 barriers of small molecules on Ru, Rh, Ir and NiAl, derived from measurements (three are those of functionals that match molecular beams, one of them RPBE), the mean absolute error was 0.41 eV (46% of the mean size) in rev-vdW-DF2, 0.50 (55%) in r²SCAN+rVV10, 0.35 (39%) in optB88-vdW and 0.16 (18%) in RPBE. On average rev-vdW-DF2 put the 7 from the gas 0.56 eV (77%) too low, the 5 splittings on the surface 0.29 eV (31%) too low and the 3 recombinations 0.28 eV (22%) too high. In rev-vdW-DF2, 29 differences between them of over 0.2 eV (0.87 on average) were 58% off, and 86% had the right sign. So rev-vdW-DF2 missed our pass mark (0.2 eV and 25%, with differences under 50% off and 85% right in sign). RPBE met it. Trends between faces are barely tested. No measured case had a halogen, a precursor or a large ligand, or was on Mo or a silicide.", "In all 26 whole reactions that were checked against tabulated enthalpies (of metal halides, carbonyls and RuO₄), all four methods put the way from the gaseous precursor to the film too far uphill, by a mean 1.6 to 1.9 eV a molecule (47% to 57% of the mean size). Their spread doesn't show this error, and how it's shared among the steps is unknown.", "A random 162 steps were searched again on PET-MAD alone, about three times as hard and from another seed. In rev-vdW-DF2 its top was over 0.1 eV lower (about 14% of a typical barrier) in 24, and that much higher in 11. Only 10 of the lower ones were converged saddles that lead to the products, and those were at most 0.5 eV lower.", "As a test of the program alone, VASP made r²SCAN+rVV10 single points on the same structures for 1099 steps of smaller fragments without spin. Its barriers differed from our DFT code's by a mean 0.004 eV (0.6% of their mean size), and by at most 0.03."], "outcome": "The top is a saddle that was converged on DFT's forces, with a negative curvature along its mode. DFT relaxations from its two sides gave the structures before and after it. Those could stop at 0.05 eV/Å, so either may be a shelf and no true minimum.", "top_above_the_reactants_eV": {"rev-vdW-DF2": 0.94, "r²SCAN+rVV10": 0.51, "optB88-vdW": 0.9, "RPBE": 0.23, "range": "0.71 eV, 110% of their mean size (0.43 eV without RPBE)"}, "top_above_the_free_molecule_eV": {"rev-vdW-DF2": -2.14, "r²SCAN+rVV10": -2.73, "optB88-vdW": -2.23, "RPBE": 0.05, "range": "2.78 eV, 156% of their mean size (0.59 eV without RPBE)", "signs": "differ, but only by RPBE's"}, "reaction_energy_eV": {"rev-vdW-DF2": -1.63, "r²SCAN+rVV10": -1.48, "optB88-vdW": -1.41, "RPBE": -1.59, "range": "0.22 eV, 14% of their mean size (0.22 eV without RPBE)", "signs": "agree"}, "rates": {"about": "By transition-state theory, at kT/h over the highest in free energy of the top and the two sides, with no tunnelling, diffusion or count of equivalent paths. Where two fragments meet, a constant is per site, and is to be multiplied by both coverages. The adsorbate's atoms vibrate harmonically on a rigid slab, with imaginary modes and those under 50 cm⁻¹ raised to that, which understates the entropy of what is loosely bound.", "°C": [200, 300, 400], "forward": {"rev-vdW-DF2_zero_point_change_to_the_top_eV": -0.04, "rev-vdW-DF2_prefactor_over_the_top_at_300_°C_per_s": "1.7e+13", "log10_rate_constant_per_s": {"rev-vdW-DF2": [3.5, 5.3, 6.5], "r²SCAN+rVV10": [8.1, 9.1, 9.7], "optB88-vdW": [4.0, 5.6, 6.8], "RPBE": [11.1, 11.5, 11.8], "range": [7.6, 6.2, 5.3], "range_without_RPBE": [4.6, 3.8, 3.2]}}, "backward": {"rev-vdW-DF2_zero_point_change_to_the_top_eV": 0.01, "rev-vdW-DF2_prefactor_over_the_top_at_300_°C_per_s": "1.9e+14", "log10_rate_constant_per_s": {"rev-vdW-DF2": [-13.2, -8.4, -5.0], "r²SCAN+rVV10": [-7.0, -3.3, -0.6], "optB88-vdW": [-10.5, -6.1, -3.0], "RPBE": [-5.2, -1.8, 0.6], "range": [8.0, 6.6, 5.6], "range_without_RPBE": [6.2, 5.1, 4.4]}}, "from_the_gas": {"about": "Of an ideal gas that is trapped at every collision, and then either leaves or takes this step, on 15 sites a nm².", "collisions_per_site_and_s_at_10_Pa": [5000.0, 4600.0, 4200.0], "log10_chance_per_collision": {"rev-vdW-DF2": [0.0, 0.0, 0.0], "r²SCAN+rVV10": [0.0, 0.0, 0.0], "optB88-vdW": [0.0, 0.0, 0.0], "RPBE": [-8.2, -8.0, -7.9], "range": [8.2, 8.0, 7.9], "range_without_RPBE": [0.0, 0.0, 0.0]}}}, "in_rev-vdW-DF2": {"apart": {"Co(acac)2*": "Co to 1 Co and 1 Si; C to 1 Co (×2); O to 1 Si (×2); C to 1 Si", "Co(acac)*": "Co to 4 Co and 6 Si; O to 1 Co; C to 1 Si; O to 1 Si", "acac*": "C to 1 Si; O to 1 Si (×2); C to 1 Co (×2)"}, "along_the_path": {"before": {"eV_against_the_top_on_the_structures_mesh": -0.7, "parting_Co1–O7_Å": 1.96, "bonded": "Co to 1 Co and 1 Si; C to 1 Co (×2); O to 1 Si (×2); C to 1 Si; O to 1 Co"}, "top": {"eV_against_the_top_on_the_structures_mesh": 0.0, "parting_Co1–O7_Å": 2.28, "bonded": "Co to 1 Co and 1 Si; C to 1 Co and 1 Si; O to 1 Si (×2); C to 1 Co; C to 1 Si; O to 1 Co"}, "after": {"eV_against_the_top_on_the_structures_mesh": -0.99, "parting_Co1–O7_Å": 3.5, "bonded": "Co to 2 Co and 2 Si; C to 1 Co and 1 Si; O to 1 Si (×2); C to 1 Co; C to 1 Si"}}, "at_the_top": {"bonds_to_the_slab_Å": {"Co1–Si(s)": [2.19], "Co1–Co(s)": [2.71], "C6–Co(s)": [2.25], "C6–Si(s)": [2.41], "O7–Si(s)": [1.76], "C8–Co(s)": [2.22], "C10–Si(s)": [1.94], "O15–Si(s)": [1.71], "O21–Co(s)": [2.06]}, "own_bonds_Å": {"C2–C6": 1.5, "C6–O7": 1.42, "C6–C8": 1.4, "C8–C10": 1.51, "C10–C11": 1.52, "C10–O15": 1.43, "C16–C20": 1.5, "Co1–O21": 1.93, "C20–O21": 1.3, "C20–C22": 1.4, "C22–C24": 1.41, "C24–C25": 1.51, "Co1–O29": 1.9, "C24–O29": 1.28}, "bader_charge_e": -2.17, "bader_charges_e": {"Co1": 0.71, "C2": 0.04, "C6": 0.36, "O7": -1.29, "C8": -0.12, "C10": -0.06, "C11": 0.03, "O15": -1.3, "C16": 0.01, "C20": 0.69, "O21": -1.14, "C22": -0.05, "C24": 0.76, "C25": 0.02, "O29": -1.12}, "work_function_eV": {"clean": 5.1, "with_it": 4.01}, "d_band_centre_of_the_bonded_atoms_when_clean_eV": -1.15, "moment_of_the_cell_μB": 2.18, "largest_move_of_a_slab_atom_Å": 0.37, "wavenumbers_cm-1": "63i 42 50 60 82 86 112 124 140 150 152 155 179 182 200 203 225 235 253 257 272 275 307 337 357 414 426 448 453 488 523 556 584 586 631 661 694 768 775 821 870 925 928 936 998 1000 1008 1012 1013 1015 1026 1058 1111 1142 1188 1257 1287 1342 1347 1347 1354 1363 1409 1413 1419 1420 1423 1425 1428 1432 1481 1493 1521 2911 2919 2931 2955 2972 2980 2984 3007 3009 3026 3041 3046 3051 3111", "structure_Å": "Co1 0.00 0.00 1.83; C2 3.46 -2.12 3.00; H3 2.82 -1.88 3.87; H4 4.50 -2.22 3.34; H5 3.12 -3.08 2.59; C6 3.31 -1.01 1.99; O7 2.01 -0.99 1.42; C8 4.17 0.09 2.00; H9 5.05 -0.08 2.63; C10 4.03 1.55 1.63; C11 4.76 2.44 2.63; H12 4.73 3.49 2.29; H13 4.25 2.38 3.61; H14 5.81 2.14 2.75; O15 2.70 2.02 1.46; C16 0.29 3.90 3.45; H17 -0.55 4.38 2.90; H18 0.30 4.27 4.48; H19 1.21 4.22 2.94; C20 0.16 2.42 3.38; O21 0.04 1.89 2.20; C22 0.16 1.65 4.55; H23 0.24 2.20 5.49; C24 0.05 0.24 4.64; C25 0.03 -0.41 6.00; H26 0.08 0.32 6.82; H27 -0.89 -1.01 6.10; H28 0.88 -1.11 6.08; O29 -0.03 -0.56 3.65; Co(s) 0.03 2.12 0.16; Si(s) 0.03 -0.12 -0.35; Co(s) 4.60 -1.05 0.14; Si(s) 2.39 -1.83 -0.08; Si(s) 4.83 1.35 -0.13; Si(s) 2.34 2.88 0.03"}}, "notes": ["Whatever has over nine atoms other than H is in a wider cell than the rest. Each energy is taken against its own cell's clean slab."], "doubts": ["Some of these results are doubtful; see the notes after them."], "notes_on_the_results": {"doubts": ["Each method takes the free molecule at its own lowest spin, with 1 unpaired electron in rev-vdW-DF2, but 3 in r²SCAN+rVV10. On the surface they all began from rev-vdW-DF2's spin, so one that favours another may bind it too weakly, by up to several tenths of an eV."]}, "run_times": ["a search for a fragment's poses with the learned potential PET-MAD (149 atoms): 5,093 s on 16 vCPUs (Intel Xeon).", "a search for a step's saddles with the learned potential PET-MAD (149 atoms): 5,972 s on 16 vCPUs (AMD EPYC).", "rev-vdW-DF2 search for a saddle and its ends in our DFT code, with the learned potential PET-MAD choosing the steps, 2 runs (149 atoms): 2,278 to 6,055 s each on 16 vCPUs (AMD EPYC, Intel Xeon).", "rev-vdW-DF2 relaxation of a slab in our DFT code (120 atoms): 55 s on 16 vCPUs (AMD EPYC).", "rev-vdW-DF2 single point on a slab in our DFT code, with a search for lower electronic states, 3 runs (120 to 149 atoms): 70 to 412 s each on 16 vCPUs (AMD EPYC, Intel Xeon).", "r²SCAN+rVV10 single point on a slab in our DFT code, with a search for lower electronic states, 2 runs (120 to 149 atoms): 239 to 1,090 s each on 16 vCPUs (AMD EPYC, Intel Xeon).", "optB88-vdW single point on a slab in our DFT code, with a search for lower electronic states, 2 runs (120 to 149 atoms): 33 to 712 s each on 16 vCPUs (AMD EPYC, Intel Xeon).", "RPBE single point on a slab in our DFT code, with a search for lower electronic states, 2 runs (120 to 149 atoms): 49 to 1,004 s each on 16 vCPUs (AMD EPYC, Intel Xeon).", "searches for saddles and their ends with a learned potential, and not DFT (149 atoms): 34 s on one shared H100.", "rev-vdW-DF2 force constants of an adsorbate by finite differences in our DFT code, 5 runs (149 atoms): 2,051 to 3,301 s each on 16 vCPUs (AMD EPYC, Intel Xeon)."]}